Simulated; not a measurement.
{"material": "amorphous Sn₆₀Ga₃₁W₉ oxide", "nominal_atomic_percent": {"Ga": 10.56, "O": 65.93, "Sn": 20.44, "W": 3.07}, "how_its_cells_were_made": "The learned potential PET-MAD-S 1.6 cooled 6 melts of about 98 atoms (starting temperature 3200 to 4000 K) at 71 to 88 K/ps, with its pressure corrected to DFT's, to 45% of their starting temperature, and then to 300 K in a few ps. VASP, in r²SCAN+rVV10 without spin, then relaxed each glass's atoms and volume at 0 K. Springs kept the hot anions from pairing. So fast a quench leaves more disorder than a real glass has, and the composition may really crystallise or unmix.", "cell": "Number 3 of 6. One cell's values scatter about the glass's.", "atoms_in_the_cell": {"Ga": 10, "O": 64, "Sn": 20, "W": 3}, "structure": {"method": "A learned potential's quench, last relaxed in r²SCAN+rVV10 by our DFT code.", "cubic_cell_side_angstrom": 10.648, "positions_angstrom": {"Ga": [[8.51, 4.28, 8.51], [7.62, 1.84, 3.03], [4.56, 2.48, 4.35], [1.87, 8.3, 4.49], [4.01, 9.24, 6.44], [6.97, 10.52, 4.9], [6.16, 9.94, 9.65], [9.41, 2.66, 5.65], [10.14, 3.6, 1.84], [0.54, 5.4, 6.81]], "O": [[7.8, 6.87, 7.1], [10.14, 4.07, 0.13], [2.15, 6.4, 4.38], [5.68, 4.96, 1.06], [10.47, 1.34, 6.3], [1.65, 1.8, 0.28], [5.35, 9.96, 2.28], [9.04, 2.18, 1.71], [3.44, 1.88, 5.81], [1.82, 0.68, 4.24], [0.95, 7.06, 8.53], [5.56, 5.49, 6.39], [5.5, 10.37, 6.08], [3.62, 7.9, 2.04], [1.09, 8.62, 2.8], [0.44, 9.51, 10.51], [6.83, 8.25, 9.47], [4.53, 2.92, 8.47], [6.72, 0.49, 8.31], [8.36, 9.47, 5.9], [8.41, 3.9, 6.72], [10.27, 4.74, 8.3], [3.46, 0.04, 7.54], [7.45, 2.98, 9.48], [10.29, 6.87, 6.14], [4.94, 6.4, 3.75], [9.33, 7.68, 3.77], [6.03, 1.28, 3.86], [0.95, 10.26, 7.79], [9.25, 6.74, 10.43], [6.62, 1.87, 1.32], [4.72, 0.16, 10.23], [5.92, 4.0, 3.55], [7.75, 10.31, 0.03], [7.14, 5.31, 9.14], [0.16, 0.41, 2.19], [0.37, 9.38, 5.13], [1.12, 2.95, 2.68], [2.2, 4.92, 9.7], [6.35, 7.39, 2.08], [7.5, 5.85, 4.37], [7.9, 1.37, 6.04], [4.52, 7.76, 7.49], [2.27, 8.31, 6.42], [9.53, 1.17, 9.17], [9.2, 8.67, 1.56], [0.9, 6.73, 0.99], [4.28, 2.95, 0.34], [8.33, 0.13, 3.52], [4.7, 5.75, 9.17], [3.78, 8.78, 4.51], [2.73, 10.47, 1.57], [8.11, 5.42, 1.92], [5.64, 2.85, 5.94], [6.47, 8.61, 4.4], [2.52, 5.53, 6.96], [1.65, 2.05, 8.33], [8.42, 3.16, 4.15], [3.33, 4.08, 4.37], [10.48, 5.11, 2.89], [0.39, 4.0, 5.55], [3.66, 1.89, 2.74], [3.06, 8.13, 9.99], [9.34, 9.13, 8.3]], "Sn": [[1.81, 1.01, 6.52], [1.98, 8.51, 0.95], [6.18, 6.79, 8.15], [0.31, 5.68, 9.97], [8.08, 7.54, 5.31], [0.35, 8.48, 7.09], [8.91, 8.69, 10.22], [8.64, 0.2, 7.42], [2.78, 3.01, 9.66], [5.05, 1.37, 7.19], [6.94, 4.23, 5.4], [4.78, 1.06, 1.32], [0.79, 0.58, 9.55], [3.01, 6.72, 8.62], [9.66, 6.75, 1.97], [8.17, 1.6, 0.02], [3.86, 5.74, 5.38], [9.92, 9.59, 3.36], [1.43, 4.55, 3.94], [5.67, 4.05, 9.87]], "W": [[1.79, 1.1, 2.54], [5.03, 8.39, 3.06], [6.4, 5.56, 2.56]]}}, "density": {"method": "The volume that VASP's r²SCAN+rVV10 gave after the learned potential's quench.", "known_error": "It was 4% from the measured density (root mean square) in 45 oxide glasses and dense films.", "g_per_cm3": 6.39}, "thermal_conductivity": {"method": "Calculated by the harmonic theory of Allen and Feldman, in r²SCAN+rVV10 without spin, by our plane-wave PAW DFT code. That relaxed the cell's atoms again at its volume, to 0.003 eV/Å, and found its force constants by perturbation theory, at 500 eV and Γ. They were interpolated to 4×4×4 wavevectors, with the long-ranged forces of the Born charges. A mode's diffusivity sums its couplings to the others by the heat flux, and we gave that sum's delta function a Gaussian's standard deviation of 1.1 meV, which is four spacings of the lower half of the modes. The modes have Bose–Einstein statistics, and the structure is frozen at every temperature. Anharmonicity, the long free paths of sound waves, any electrons' heat and a film's interfaces are left out.", "known_error": "It usually reads low, and it failed its check on films. For about 55 bulk oxide glasses at room temperature, it gave a median 0.8 of the measured value, and 0.65 to 1.1 for eight in ten. About a quarter of those were measured as diffusivities, which we multiplied by our own heat capacities. For 19 oxide and nitride films the median was 0.8 too, but that range was 0.5 to 1.6, and it predicted the changes between one laboratory's films no better than assuming none. In–Zn and In–Ga–Zn oxides read 0.45 to 0.75, and no oxide of Hf or Zr could be checked. Other temperatures are nearly unchecked, and the cold values can be much lower still, as Si₃N₄'s was at 100 K.", "at_300_k_w_per_m_k": 0.808, "along_x_y_and_z_at_300_k_w_per_m_k": [0.839, 0.794, 0.792], "by_temperature_w_per_m_k": {"100 K": 0.426, "150 K": 0.577, "200 K": 0.682, "250 K": 0.756, "300 K": 0.808, "400 K": 0.874, "500 K": 0.91, "600 K": 0.932}}, "dielectric_response": {"method": "Perturbation theory in r²SCAN+rVV10 by our DFT code, on a shifted 2×2×2 mesh, with the ions' part from the harmonic modes at Γ. One soft mode can dominate that part in a cell.", "known_error": "These weren't themselves checked against measurements. In 356 oxide cells both constants were a median 2% above those of a method in VASP, whose static constant erred by about 25% against measured oxides. That one was 1.6 to 1.8 times too high for five of nine films with much La or Zr, and only 0.4 to 0.6 of the four highest measured constants, those of Nb₂O₅, SrTa₂O₆, LaLuO₃ and a bismuth borate.", "electronic_dielectric_constant": 4.26, "static_dielectric_constant": 14.8, "mean_born_charges_e": {"Ga": 3.15, "O": -2.1, "Sn": 4.21, "W": 6.23}}, "run_times": ["r²SCAN+rVV10 relaxation, perturbation theory with a field and Allen–Feldman sums in our DFT code (97 atoms): 620 s on 16 vCPUs (Intel Xeon)."]}